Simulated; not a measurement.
{"formula": "Mn(BF4)2", "space_group": "Pnma", "property": "shifts of the vibrations at Γ with pressure", "method": {"name": "harmonic modes at Γ, from force constants by displacements in r²SCAN+U, in cells with 2% less and more volume, with the shape and atoms relaxed, in the same magnetic order", "program": "The DFT code, with our own scripts for the modes and their slopes", "known_error": "We haven't tested a magnet's slopes against measurement, but in 14 insulators without moments, half of 62 measured slopes, all under 10 cm⁻¹ per GPa, were met within 0.4."}, "notes": ["A Grüneisen parameter is −d ln ν/d ln V, and a slope is that times the frequency over the bulk modulus, both at zero pressure and 0 K.", "A line whose frequency is imaginary or zero is given no shift.", "Under 50 cm⁻¹ neither a Grüneisen parameter nor a slope counts as a value, since a small error in the forces can change them much.", "In our tests, two codes' Grüneisen parameters differed by up to 0.15 for lines above 170 cm⁻¹, and mostly by up to 0.4 for those from 90 to 150, and none under 90 was compared. For a line near 90 cm⁻¹ that pressure softens fast, they were −5.9 and −4.4.", "Polar modes are taken at their transverse frequencies.", "A negative frequency is an imaginary one.", "Wavevectors q are in the reciprocal axes of the conventional cell.", "The remaining notes are on the crystal's structure and ground state.", "In our tests on five chlorides and bromides, the gap in r²SCAN with a U was up to 1.5 eV too narrow. We have tested no fluoride, whose gap may be several eV too narrow.", "r²SCAN+U can choose the wrong magnetic order, or give one to a crystal that really has none."], "caution": "Some of these results are doubtful; see the notes after them.", "structure": {"cell": {"a": 8.531, "b": 5.458, "c": 10.835}, "sites": [["Mn", "4c", 0.2464, 0.25, 0.1078], ["B", "4c", 0.1495, 0.25, 0.4097], ["B", "4c", 0.5002, 0.25, 0.6563], ["F", "4c", 0.0648, 0.25, 0.9634], ["F", "4c", 0.1118, 0.25, 0.7542], ["F", "4c", 0.2616, 0.25, 0.3154], ["F", "4c", 0.4977, 0.25, 0.1407], ["F", "8d", 0.0971, 0.5409, 0.1672], ["F", "8d", 0.1682, 0.0398, 0.4824]], "relaxed_in": "r²SCAN+U (U = 1.7 eV on Mn)", "starting_structure": "a measured one from the Crystallography Open Database"}, "values": {"highest_mode_slope_cm-1_per_GPa": 0.6, "highest_mode_gruneisen_parameter": 0.02, "least_gruneisen_parameter_of_modes_from_50_cm-1": null, "modes": [{"frequency_cm-1": -7, "symmetry": "B3g", "allowed_in": "Raman", "gruneisen_parameter": null, "slope_cm-1_per_GPa": null, "kinetic_energy_and_motion": "F 95%; turns BF₄ groups"}, {"frequency_cm-1": 11, "symmetry": "Au", "allowed_in": "neither Raman nor infrared", "gruneisen_parameter": null, "slope_cm-1_per_GPa": null, "kinetic_energy_and_motion": "F 80%, Mn 15%"}, {"frequency_cm-1": 28, "symmetry": "B1g", "allowed_in": "Raman", "gruneisen_parameter": null, "slope_cm-1_per_GPa": null, "kinetic_energy_and_motion": "F 92%; turns BF₄ groups"}, {"frequency_cm-1": 40, "symmetry": "B2u", "allowed_in": "infrared", "gruneisen_parameter": null, "slope_cm-1_per_GPa": null, "kinetic_energy_and_motion": "F 99%; turns BF₄ groups"}, {"frequency_cm-1": 50, "symmetry": "B3u", "allowed_in": "infrared", "gruneisen_parameter": null, "slope_cm-1_per_GPa": null, "kinetic_energy_and_motion": "F 90%; shifts BF₄ groups"}, {"frequency_cm-1": 55, "symmetry": "B3g", "allowed_in": "Raman", "gruneisen_parameter": 1.8, "slope_cm-1_per_GPa": 2.5, "kinetic_energy_and_motion": "F 100%; turns BF₄ groups"}, {"frequency_cm-1": 55, "symmetry": "Ag", "allowed_in": "Raman", "gruneisen_parameter": null, "slope_cm-1_per_GPa": null, "kinetic_energy_and_motion": "F 90%; turns BF₄ groups"}, {"frequency_cm-1": 56, "symmetry": "B2g", "allowed_in": "Raman", "gruneisen_parameter": null, "slope_cm-1_per_GPa": null, "kinetic_energy_and_motion": "F 96%; turns BF₄ groups"}, {"frequency_cm-1": 62, "symmetry": "B1u", "allowed_in": "infrared", "gruneisen_parameter": 1.4, "slope_cm-1_per_GPa": 2.1, "kinetic_energy_and_motion": "F 81%; shifts BF₄ groups"}, {"frequency_cm-1": 70, "symmetry": "B1g", "allowed_in": "Raman", "gruneisen_parameter": 2.9, "slope_cm-1_per_GPa": 5.0, "kinetic_energy_and_motion": "F 94%; turns BF₄ groups"}, {"frequency_cm-1": 77, "symmetry": "Au", "allowed_in": "neither Raman nor infrared", "gruneisen_parameter": 1.6, "slope_cm-1_per_GPa": 3.1, "kinetic_energy_and_motion": "F 72%, Mn 23%"}, {"frequency_cm-1": 84, "symmetry": "Au", "allowed_in": "neither Raman nor infrared", "gruneisen_parameter": -0.4, "slope_cm-1_per_GPa": -0.8, "kinetic_energy_and_motion": "F 98%; turns BF₄ groups"}, {"frequency_cm-1": 84, "symmetry": "B1u", "allowed_in": "infrared", "gruneisen_parameter": 1.7, "slope_cm-1_per_GPa": 3.5, "kinetic_energy_and_motion": "F 77%, Mn 16%"}, {"frequency_cm-1": 84, "symmetry": "Ag", "allowed_in": "Raman", "gruneisen_parameter": 0.9, "slope_cm-1_per_GPa": 2.0, "kinetic_energy_and_motion": "F 67%, Mn 25%; shifts BF₄ groups"}, {"frequency_cm-1": 85, "symmetry": "B3g", "allowed_in": "Raman", "gruneisen_parameter": 1.2, "slope_cm-1_per_GPa": 2.5, "kinetic_energy_and_motion": "F 52%, Mn 41%"}, {"frequency_cm-1": 101, "symmetry": "Au", "allowed_in": "neither Raman nor infrared", "gruneisen_parameter": 0.8, "slope_cm-1_per_GPa": 1.9, "kinetic_energy_and_motion": "F 97%; turns BF₄ groups"}, {"frequency_cm-1": 103, "symmetry": "B3g", "allowed_in": "Raman", "gruneisen_parameter": 1.4, "slope_cm-1_per_GPa": 3.7, "kinetic_energy_and_motion": "F 96%; turns BF₄ groups"}, {"frequency_cm-1": 105, "symmetry": "B1g", "allowed_in": "Raman", "gruneisen_parameter": 1.4, "slope_cm-1_per_GPa": 3.8, "kinetic_energy_and_motion": "F 76%, Mn 16%; shifts BF₄ groups"}, {"frequency_cm-1": 105, "symmetry": "B2u", "allowed_in": "infrared", "gruneisen_parameter": 0.7, "slope_cm-1_per_GPa": 1.8, "kinetic_energy_and_motion": "F 100%; turns BF₄ groups"}, {"frequency_cm-1": 109, "symmetry": "Ag", "allowed_in": "Raman", "gruneisen_parameter": 0.2, "slope_cm-1_per_GPa": 0.6, "kinetic_energy_and_motion": "F 60%, Mn 34%"}, {"frequency_cm-1": 114, "symmetry": "B1g", "allowed_in": "Raman", "gruneisen_parameter": -0.1, "slope_cm-1_per_GPa": -0.3, "kinetic_energy_and_motion": "F 98%; turns BF₄ groups"}, {"frequency_cm-1": 118, "symmetry": "Ag", "allowed_in": "Raman", "gruneisen_parameter": 0.8, "slope_cm-1_per_GPa": 2.4, "kinetic_energy_and_motion": "F 89%; shifts BF₄ groups"}, {"frequency_cm-1": 119, "symmetry": "B3u", "allowed_in": "infrared", "gruneisen_parameter": 3.3, "slope_cm-1_per_GPa": 9.8, "kinetic_energy_and_motion": "F 71%, Mn 25%"}, {"frequency_cm-1": 119, "symmetry": "B2g", "allowed_in": "Raman", "gruneisen_parameter": 3.3, "slope_cm-1_per_GPa": 9.9, "kinetic_energy_and_motion": "F 85%; shifts BF₄ groups"}, {"frequency_cm-1": 123, "symmetry": "B3u", "allowed_in": "infrared", "gruneisen_parameter": 2.1, "slope_cm-1_per_GPa": 6.4, "kinetic_energy_and_motion": "F 92%; shifts BF₄ groups"}, {"frequency_cm-1": 125, "symmetry": "B2u", "allowed_in": "infrared", "gruneisen_parameter": 0.2, "slope_cm-1_per_GPa": 0.5, "kinetic_energy_and_motion": "F 98%; turns BF₄ groups"}, {"frequency_cm-1": 127, "symmetry": "B1g", "allowed_in": "Raman", "gruneisen_parameter": 2.6, "slope_cm-1_per_GPa": 8.1, "kinetic_energy_and_motion": "F 94%; turns BF₄ groups"}, {"frequency_cm-1": 130, "symmetry": "B2g", "allowed_in": "Raman", "gruneisen_parameter": 1.6, "slope_cm-1_per_GPa": 5.1, "kinetic_energy_and_motion": "F 85%"}, {"frequency_cm-1": 130, "symmetry": "B3g", "allowed_in": "Raman", "gruneisen_parameter": 0.6, "slope_cm-1_per_GPa": 1.8, "kinetic_energy_and_motion": "F 100%; turns BF₄ groups"}, {"frequency_cm-1": 131, "symmetry": "Au", "allowed_in": "neither Raman nor infrared", "gruneisen_parameter": 2.2, "slope_cm-1_per_GPa": 7.3, "kinetic_energy_and_motion": "F 96%; turns BF₄ groups"}, {"frequency_cm-1": 135, "symmetry": "B2u", "allowed_in": "infrared", "gruneisen_parameter": 1.7, "slope_cm-1_per_GPa": 5.8, "kinetic_energy_and_motion": "F 89%"}, {"frequency_cm-1": 143, "symmetry": "B1g", "allowed_in": "Raman", "gruneisen_parameter": 0.9, "slope_cm-1_per_GPa": 3.2, "kinetic_energy_and_motion": "F 71%, Mn 24%"}, {"frequency_cm-1": 148, "symmetry": "B1u", "allowed_in": "infrared", "gruneisen_parameter": 1.8, "slope_cm-1_per_GPa": 6.7, "kinetic_energy_and_motion": "F 92%; shifts BF₄ groups"}, {"frequency_cm-1": 149, "symmetry": "Ag", "allowed_in": "Raman", "gruneisen_parameter": 1.4, "slope_cm-1_per_GPa": 5.3, "kinetic_energy_and_motion": "F 74%, Mn 18%; shifts BF₄ groups"}, {"frequency_cm-1": 149, "symmetry": "B2g", "allowed_in": "Raman", "gruneisen_parameter": 0.9, "slope_cm-1_per_GPa": 3.2, "kinetic_energy_and_motion": "Mn 49%, F 43%"}, {"frequency_cm-1": 152, "symmetry": "B3u", "allowed_in": "infrared", "gruneisen_parameter": 0.7, "slope_cm-1_per_GPa": 2.8, "kinetic_energy_and_motion": "F 86%"}, {"frequency_cm-1": 160, "symmetry": "B2u", "allowed_in": "infrared", "gruneisen_parameter": 1.5, "slope_cm-1_per_GPa": 6.1, "kinetic_energy_and_motion": "F 92%; turns BF₄ groups"}, {"frequency_cm-1": 161, "symmetry": "B3g", "allowed_in": "Raman", "gruneisen_parameter": 1.5, "slope_cm-1_per_GPa": 6.1, "kinetic_energy_and_motion": "F 93%; shifts BF₄ groups"}, {"frequency_cm-1": 161, "symmetry": "B2g", "allowed_in": "Raman", "gruneisen_parameter": 1.6, "slope_cm-1_per_GPa": 6.5, "kinetic_energy_and_motion": "F 80%; shifts BF₄ groups"}, {"frequency_cm-1": 164, "symmetry": "Au", "allowed_in": "neither Raman nor infrared", "gruneisen_parameter": 0.3, "slope_cm-1_per_GPa": 1.2, "kinetic_energy_and_motion": "F 95%; turns BF₄ groups"}, {"frequency_cm-1": 168, "symmetry": "B1u", "allowed_in": "infrared", "gruneisen_parameter": 1.6, "slope_cm-1_per_GPa": 6.5, "kinetic_energy_and_motion": "F 62%, Mn 36%"}, {"frequency_cm-1": 178, "symmetry": "B1u", "allowed_in": "infrared", "gruneisen_parameter": 0.92, "slope_cm-1_per_GPa": 4.1, "kinetic_energy_and_motion": "F 83%; shifts BF₄ groups"}, {"frequency_cm-1": 187, "symmetry": "B2g", "allowed_in": "Raman", "gruneisen_parameter": 0.84, "slope_cm-1_per_GPa": 3.9, "kinetic_energy_and_motion": "F 91%; shifts BF₄ groups"}, {"frequency_cm-1": 188, "symmetry": "B1u", "allowed_in": "infrared", "gruneisen_parameter": 1.96, "slope_cm-1_per_GPa": 9.2, "kinetic_energy_and_motion": "Mn 51%, F 45%; stretches Mn–F"}, {"frequency_cm-1": 190, "symmetry": "B3u", "allowed_in": "infrared", "gruneisen_parameter": 0.64, "slope_cm-1_per_GPa": 3.0, "kinetic_energy_and_motion": "F 65%, Mn 28%; shifts BF₄ groups"}, {"frequency_cm-1": 192, "symmetry": "B2u", "allowed_in": "infrared", "gruneisen_parameter": 1.45, "slope_cm-1_per_GPa": 6.9, "kinetic_energy_and_motion": "Mn 61%, F 39%; stretches Mn–F"}, {"frequency_cm-1": 194, "symmetry": "B2g", "allowed_in": "Raman", "gruneisen_parameter": 1.7, "slope_cm-1_per_GPa": 8.2, "kinetic_energy_and_motion": "F 49%, Mn 48%; stretches Mn–F"}, {"frequency_cm-1": 196, "symmetry": "Ag", "allowed_in": "Raman", "gruneisen_parameter": 2.39, "slope_cm-1_per_GPa": 11.7, "kinetic_energy_and_motion": "F 76%, Mn 19%"}, {"frequency_cm-1": 202, "symmetry": "Ag", "allowed_in": "Raman", "gruneisen_parameter": 2.2, "slope_cm-1_per_GPa": 11.1, "kinetic_energy_and_motion": "F 61%, Mn 34%; shifts BF₄ groups"}, {"frequency_cm-1": 205, "symmetry": "B1g", "allowed_in": "Raman", "gruneisen_parameter": 1.71, "slope_cm-1_per_GPa": 8.7, "kinetic_energy_and_motion": "F 56%, Mn 41%; stretches Mn–F"}, {"frequency_cm-1": 205, "symmetry": "Au", "allowed_in": "neither Raman nor infrared", "gruneisen_parameter": 1.51, "slope_cm-1_per_GPa": 7.7, "kinetic_energy_and_motion": "Mn 55%, F 44%; stretches Mn–F"}, {"frequency_cm-1": 208, "symmetry": "B3g", "allowed_in": "Raman", "gruneisen_parameter": 1.65, "slope_cm-1_per_GPa": 8.6, "kinetic_energy_and_motion": "Mn 53%, F 46%; stretches Mn–F"}, {"frequency_cm-1": 219, "symmetry": "B3u", "allowed_in": "infrared", "gruneisen_parameter": 1.34, "slope_cm-1_per_GPa": 7.3, "kinetic_energy_and_motion": "F 53%, Mn 44%; stretches Mn–F"}, {"frequency_cm-1": 226, "symmetry": "B1u", "allowed_in": "infrared", "gruneisen_parameter": 1.77, "slope_cm-1_per_GPa": 9.9, "kinetic_energy_and_motion": "F 50%, Mn 48%; stretches Mn–F"}, {"frequency_cm-1": 236, "symmetry": "B3u", "allowed_in": "infrared", "gruneisen_parameter": 1.61, "slope_cm-1_per_GPa": 9.5, "kinetic_energy_and_motion": "Mn 64%, F 34%; stretches Mn–F"}, {"frequency_cm-1": 237, "symmetry": "Ag", "allowed_in": "Raman", "gruneisen_parameter": 1.02, "slope_cm-1_per_GPa": 6.0, "kinetic_energy_and_motion": "Mn 57%, F 42%; stretches Mn–F"}, {"frequency_cm-1": 249, "symmetry": "B2g", "allowed_in": "Raman", "gruneisen_parameter": 1.38, "slope_cm-1_per_GPa": 8.6, "kinetic_energy_and_motion": "Mn 70%, F 28%; stretches Mn–F"}, {"frequency_cm-1": 337, "symmetry": "B1u", "allowed_in": "infrared", "gruneisen_parameter": 0.18, "slope_cm-1_per_GPa": 1.6, "kinetic_energy_and_motion": "F 100%; bends BF₄ groups"}, {"frequency_cm-1": 339, "symmetry": "B3u", "allowed_in": "infrared", "gruneisen_parameter": 0.25, "slope_cm-1_per_GPa": 2.1, "kinetic_energy_and_motion": "F 100%; bends BF₄ groups"}, {"frequency_cm-1": 343, "symmetry": "Au", "allowed_in": "neither Raman nor infrared", "gruneisen_parameter": 0.16, "slope_cm-1_per_GPa": 1.4, "kinetic_energy_and_motion": "F 100%; bends BF₄ groups"}, {"frequency_cm-1": 344, "symmetry": "B2u", "allowed_in": "infrared", "gruneisen_parameter": 0.31, "slope_cm-1_per_GPa": 2.6, "kinetic_energy_and_motion": "F 100%; bends BF₄ groups"}, {"frequency_cm-1": 345, "symmetry": "B2g", "allowed_in": "Raman", "gruneisen_parameter": 0.14, "slope_cm-1_per_GPa": 1.2, "kinetic_energy_and_motion": "F 99%; bends BF₄ groups"}, {"frequency_cm-1": 348, "symmetry": "Au", "allowed_in": "neither Raman nor infrared", "gruneisen_parameter": 0.5, "slope_cm-1_per_GPa": 4.3, "kinetic_energy_and_motion": "F 100%; bends BF₄ groups"}, {"frequency_cm-1": 348, "symmetry": "Ag", "allowed_in": "Raman", "gruneisen_parameter": 0.23, "slope_cm-1_per_GPa": 2.0, "kinetic_energy_and_motion": "F 100%; bends BF₄ groups"}, {"frequency_cm-1": 350, "symmetry": "B2u", "allowed_in": "infrared", "gruneisen_parameter": 0.39, "slope_cm-1_per_GPa": 3.4, "kinetic_energy_and_motion": "F 99%; bends BF₄ groups"}, {"frequency_cm-1": 355, "symmetry": "B1u", "allowed_in": "infrared", "gruneisen_parameter": 0.25, "slope_cm-1_per_GPa": 2.2, "kinetic_energy_and_motion": "F 99%; bends BF₄ groups"}, {"frequency_cm-1": 356, "symmetry": "B3u", "allowed_in": "infrared", "gruneisen_parameter": 0.3, "slope_cm-1_per_GPa": 2.7, "kinetic_energy_and_motion": "F 99%; bends BF₄ groups"}, {"frequency_cm-1": 357, "symmetry": "B1g", "allowed_in": "Raman", "gruneisen_parameter": 0.28, "slope_cm-1_per_GPa": 2.5, "kinetic_energy_and_motion": "F 100%; bends BF₄ groups"}, {"frequency_cm-1": 357, "symmetry": "Ag", "allowed_in": "Raman", "gruneisen_parameter": 0.37, "slope_cm-1_per_GPa": 3.3, "kinetic_energy_and_motion": "F 99%; bends BF₄ groups"}, {"frequency_cm-1": 358, "symmetry": "B3g", "allowed_in": "Raman", "gruneisen_parameter": 0.48, "slope_cm-1_per_GPa": 4.3, "kinetic_energy_and_motion": "F 100%; bends BF₄ groups"}, {"frequency_cm-1": 362, "symmetry": "B2g", "allowed_in": "Raman", "gruneisen_parameter": 0.4, "slope_cm-1_per_GPa": 3.6, "kinetic_energy_and_motion": "F 97%; bends BF₄ groups"}, {"frequency_cm-1": 369, "symmetry": "B3g", "allowed_in": "Raman", "gruneisen_parameter": 0.35, "slope_cm-1_per_GPa": 3.2, "kinetic_energy_and_motion": "F 99%; bends BF₄ groups"}, {"frequency_cm-1": 370, "symmetry": "B1g", "allowed_in": "Raman", "gruneisen_parameter": 0.52, "slope_cm-1_per_GPa": 4.8, "kinetic_energy_and_motion": "F 99%; bends BF₄ groups"}, {"frequency_cm-1": 503, "symmetry": "B1u", "allowed_in": "infrared", "gruneisen_parameter": 0.22, "slope_cm-1_per_GPa": 2.8, "kinetic_energy_and_motion": "F 89%; bends BF₄ groups"}, {"frequency_cm-1": 505, "symmetry": "B3u", "allowed_in": "infrared", "gruneisen_parameter": 0.2, "slope_cm-1_per_GPa": 2.5, "kinetic_energy_and_motion": "F 90%; bends BF₄ groups"}, {"frequency_cm-1": 506, "symmetry": "Ag", "allowed_in": "Raman", "gruneisen_parameter": 0.23, "slope_cm-1_per_GPa": 2.9, "kinetic_energy_and_motion": "F 89%; bends BF₄ groups"}, {"frequency_cm-1": 508, "symmetry": "B2g", "allowed_in": "Raman", "gruneisen_parameter": 0.21, "slope_cm-1_per_GPa": 2.7, "kinetic_energy_and_motion": "F 90%; bends BF₄ groups"}, {"frequency_cm-1": 513, "symmetry": "B2g", "allowed_in": "Raman", "gruneisen_parameter": 0.26, "slope_cm-1_per_GPa": 3.3, "kinetic_energy_and_motion": "F 92%; bends BF₄ groups"}, {"frequency_cm-1": 513, "symmetry": "B3u", "allowed_in": "infrared", "gruneisen_parameter": 0.3, "slope_cm-1_per_GPa": 3.8, "kinetic_energy_and_motion": "F 92%; bends BF₄ groups"}, {"frequency_cm-1": 514, "symmetry": "Ag", "allowed_in": "Raman", "gruneisen_parameter": 0.31, "slope_cm-1_per_GPa": 4.0, "kinetic_energy_and_motion": "F 93%; bends BF₄ groups"}, {"frequency_cm-1": 516, "symmetry": "B1u", "allowed_in": "infrared", "gruneisen_parameter": 0.3, "slope_cm-1_per_GPa": 3.9, "kinetic_energy_and_motion": "F 91%; bends BF₄ groups"}, {"frequency_cm-1": 521, "symmetry": "B3g", "allowed_in": "Raman", "gruneisen_parameter": 0.34, "slope_cm-1_per_GPa": 4.4, "kinetic_energy_and_motion": "F 92%; bends BF₄ groups"}, {"frequency_cm-1": 523, "symmetry": "B1g", "allowed_in": "Raman", "gruneisen_parameter": 0.35, "slope_cm-1_per_GPa": 4.6, "kinetic_energy_and_motion": "F 92%; bends BF₄ groups"}, {"frequency_cm-1": 524, "symmetry": "Ag", "allowed_in": "Raman", "gruneisen_parameter": 0.2, "slope_cm-1_per_GPa": 2.6, "kinetic_energy_and_motion": "F 92%; bends BF₄ groups"}, {"frequency_cm-1": 527, "symmetry": "B2g", "allowed_in": "Raman", "gruneisen_parameter": 0.25, "slope_cm-1_per_GPa": 3.2, "kinetic_energy_and_motion": "F 93%; bends BF₄ groups"}, {"frequency_cm-1": 527, "symmetry": "B2u", "allowed_in": "infrared", "gruneisen_parameter": 0.37, "slope_cm-1_per_GPa": 4.8, "kinetic_energy_and_motion": "F 92%; bends BF₄ groups"}, {"frequency_cm-1": 529, "symmetry": "Ag", "allowed_in": "Raman", "gruneisen_parameter": 0.23, "slope_cm-1_per_GPa": 3.1, "kinetic_energy_and_motion": "F 93%; bends BF₄ groups"}, {"frequency_cm-1": 529, "symmetry": "Au", "allowed_in": "neither Raman nor infrared", "gruneisen_parameter": 0.39, "slope_cm-1_per_GPa": 5.2, "kinetic_energy_and_motion": "F 91%; bends BF₄ groups"}, {"frequency_cm-1": 534, "symmetry": "B3u", "allowed_in": "infrared", "gruneisen_parameter": 0.31, "slope_cm-1_per_GPa": 4.2, "kinetic_energy_and_motion": "F 91%; bends BF₄ groups"}, {"frequency_cm-1": 535, "symmetry": "B2g", "allowed_in": "Raman", "gruneisen_parameter": 0.29, "slope_cm-1_per_GPa": 3.9, "kinetic_energy_and_motion": "F 93%; bends BF₄ groups"}, {"frequency_cm-1": 537, "symmetry": "B1u", "allowed_in": "infrared", "gruneisen_parameter": 0.33, "slope_cm-1_per_GPa": 4.4, "kinetic_energy_and_motion": "F 91%; bends BF₄ groups"}, {"frequency_cm-1": 539, "symmetry": "B2u", "allowed_in": "infrared", "gruneisen_parameter": 0.25, "slope_cm-1_per_GPa": 3.4, "kinetic_energy_and_motion": "F 90%; bends BF₄ groups"}, {"frequency_cm-1": 539, "symmetry": "Au", "allowed_in": "neither Raman nor infrared", "gruneisen_parameter": 0.26, "slope_cm-1_per_GPa": 3.5, "kinetic_energy_and_motion": "F 91%; bends BF₄ groups"}, {"frequency_cm-1": 540, "symmetry": "B1g", "allowed_in": "Raman", "gruneisen_parameter": 0.27, "slope_cm-1_per_GPa": 3.6, "kinetic_energy_and_motion": "F 92%; bends BF₄ groups"}, {"frequency_cm-1": 542, "symmetry": "B3g", "allowed_in": "Raman", "gruneisen_parameter": 0.3, "slope_cm-1_per_GPa": 4.0, "kinetic_energy_and_motion": "F 91%; bends BF₄ groups"}, {"frequency_cm-1": 548, "symmetry": "B3u", "allowed_in": "infrared", "gruneisen_parameter": 0.17, "slope_cm-1_per_GPa": 2.4, "kinetic_energy_and_motion": "F 89%; bends BF₄ groups"}, {"frequency_cm-1": 548, "symmetry": "B1u", "allowed_in": "infrared", "gruneisen_parameter": 0.18, "slope_cm-1_per_GPa": 2.5, "kinetic_energy_and_motion": "F 89%; bends BF₄ groups"}, {"frequency_cm-1": 784, "symmetry": "B1u", "allowed_in": "infrared", "gruneisen_parameter": 0.33, "slope_cm-1_per_GPa": 6.3, "kinetic_energy_and_motion": "F 100%; stretches B–F symmetrically"}, {"frequency_cm-1": 787, "symmetry": "B3u", "allowed_in": "infrared", "gruneisen_parameter": 0.33, "slope_cm-1_per_GPa": 6.4, "kinetic_energy_and_motion": "F 99%; stretches B–F symmetrically"}, {"frequency_cm-1": 789, "symmetry": "B1u", "allowed_in": "infrared", "gruneisen_parameter": 0.24, "slope_cm-1_per_GPa": 4.8, "kinetic_energy_and_motion": "F 98%; stretches B–F symmetrically"}, {"frequency_cm-1": 790, "symmetry": "B2g", "allowed_in": "Raman", "gruneisen_parameter": 0.33, "slope_cm-1_per_GPa": 6.5, "kinetic_energy_and_motion": "F 99%; stretches B–F symmetrically"}, {"frequency_cm-1": 791, "symmetry": "Ag", "allowed_in": "Raman", "gruneisen_parameter": 0.33, "slope_cm-1_per_GPa": 6.5, "kinetic_energy_and_motion": "F 99%; stretches B–F symmetrically"}, {"frequency_cm-1": 793, "symmetry": "B3u", "allowed_in": "infrared", "gruneisen_parameter": 0.28, "slope_cm-1_per_GPa": 5.4, "kinetic_energy_and_motion": "F 99%; stretches B–F symmetrically"}, {"frequency_cm-1": 798, "symmetry": "B2g", "allowed_in": "Raman", "gruneisen_parameter": 0.24, "slope_cm-1_per_GPa": 4.8, "kinetic_energy_and_motion": "F 99%; stretches B–F symmetrically"}, {"frequency_cm-1": 803, "symmetry": "Ag", "allowed_in": "Raman", "gruneisen_parameter": 0.28, "slope_cm-1_per_GPa": 5.5, "kinetic_energy_and_motion": "F 99%; stretches B–F symmetrically"}, {"frequency_cm-1": 952, "symmetry": "Au", "allowed_in": "neither Raman nor infrared", "gruneisen_parameter": 0.32, "slope_cm-1_per_GPa": 7.7, "kinetic_energy_and_motion": "B 82%, F 17%; stretches B–F antisymmetrically"}, {"frequency_cm-1": 953, "symmetry": "B1g", "allowed_in": "Raman", "gruneisen_parameter": 0.3, "slope_cm-1_per_GPa": 7.2, "kinetic_energy_and_motion": "B 82%, F 18%; stretches B–F antisymmetrically"}, {"frequency_cm-1": 958, "symmetry": "B3g", "allowed_in": "Raman", "gruneisen_parameter": 0.31, "slope_cm-1_per_GPa": 7.4, "kinetic_energy_and_motion": "B 83%, F 17%; stretches B–F antisymmetrically"}, {"frequency_cm-1": 958, "symmetry": "B2u", "allowed_in": "infrared", "gruneisen_parameter": 0.32, "slope_cm-1_per_GPa": 7.6, "kinetic_energy_and_motion": "B 82%, F 18%; stretches B–F antisymmetrically"}, {"frequency_cm-1": 969, "symmetry": "Ag", "allowed_in": "Raman", "gruneisen_parameter": 0.31, "slope_cm-1_per_GPa": 7.5, "kinetic_energy_and_motion": "B 82%, F 18%; stretches B–F antisymmetrically"}, {"frequency_cm-1": 983, "symmetry": "B3u", "allowed_in": "infrared", "gruneisen_parameter": 0.26, "slope_cm-1_per_GPa": 6.4, "kinetic_energy_and_motion": "B 80%, F 19%; stretches B–F antisymmetrically"}, {"frequency_cm-1": 994, "symmetry": "B2g", "allowed_in": "Raman", "gruneisen_parameter": 0.37, "slope_cm-1_per_GPa": 9.1, "kinetic_energy_and_motion": "B 82%, F 18%; stretches B–F antisymmetrically"}, {"frequency_cm-1": 1009, "symmetry": "B2u", "allowed_in": "infrared", "gruneisen_parameter": 0.28, "slope_cm-1_per_GPa": 7.0, "kinetic_energy_and_motion": "B 81%, F 19%; stretches B–F antisymmetrically"}, {"frequency_cm-1": 1009, "symmetry": "Ag", "allowed_in": "Raman", "gruneisen_parameter": 0.42, "slope_cm-1_per_GPa": 10.7, "kinetic_energy_and_motion": "B 82%, F 18%; stretches B–F antisymmetrically"}, {"frequency_cm-1": 1014, "symmetry": "Au", "allowed_in": "neither Raman nor infrared", "gruneisen_parameter": 0.28, "slope_cm-1_per_GPa": 7.0, "kinetic_energy_and_motion": "B 81%, F 19%; stretches B–F antisymmetrically"}, {"frequency_cm-1": 1017, "symmetry": "B1u", "allowed_in": "infrared", "gruneisen_parameter": 0.33, "slope_cm-1_per_GPa": 8.3, "kinetic_energy_and_motion": "B 80%, F 19%; stretches B–F antisymmetrically"}, {"frequency_cm-1": 1017, "symmetry": "B2g", "allowed_in": "Raman", "gruneisen_parameter": 0.34, "slope_cm-1_per_GPa": 8.7, "kinetic_energy_and_motion": "B 81%, F 18%; stretches B–F antisymmetrically"}, {"frequency_cm-1": 1022, "symmetry": "B3u", "allowed_in": "infrared", "gruneisen_parameter": 0.25, "slope_cm-1_per_GPa": 6.4, "kinetic_energy_and_motion": "B 81%, F 18%; stretches B–F antisymmetrically"}, {"frequency_cm-1": 1029, "symmetry": "B3g", "allowed_in": "Raman", "gruneisen_parameter": 0.28, "slope_cm-1_per_GPa": 7.2, "kinetic_energy_and_motion": "B 81%, F 19%; stretches B–F antisymmetrically"}, {"frequency_cm-1": 1035, "symmetry": "B1u", "allowed_in": "infrared", "gruneisen_parameter": 0.13, "slope_cm-1_per_GPa": 3.3, "kinetic_energy_and_motion": "B 80%, F 20%; stretches B–F antisymmetrically"}, {"frequency_cm-1": 1038, "symmetry": "B1g", "allowed_in": "Raman", "gruneisen_parameter": 0.29, "slope_cm-1_per_GPa": 7.4, "kinetic_energy_and_motion": "B 81%, F 18%; stretches B–F antisymmetrically"}, {"frequency_cm-1": 1058, "symmetry": "Ag", "allowed_in": "Raman", "gruneisen_parameter": 0.11, "slope_cm-1_per_GPa": 3.0, "kinetic_energy_and_motion": "B 81%, F 19%; stretches B–F antisymmetrically"}, {"frequency_cm-1": 1072, "symmetry": "B1u", "allowed_in": "infrared", "gruneisen_parameter": 0.22, "slope_cm-1_per_GPa": 5.8, "kinetic_energy_and_motion": "B 77%, F 23%; stretches B–F antisymmetrically"}, {"frequency_cm-1": 1081, "symmetry": "B2g", "allowed_in": "Raman", "gruneisen_parameter": 0.16, "slope_cm-1_per_GPa": 4.3, "kinetic_energy_and_motion": "B 78%, F 21%; stretches B–F antisymmetrically"}, {"frequency_cm-1": 1130, "symmetry": "B3u", "allowed_in": "infrared", "gruneisen_parameter": 0.14, "slope_cm-1_per_GPa": 4.0, "kinetic_energy_and_motion": "B 77%, F 23%; stretches B–F antisymmetrically"}, {"frequency_cm-1": 1178, "symmetry": "Ag", "allowed_in": "Raman", "gruneisen_parameter": -0.03, "slope_cm-1_per_GPa": -0.8, "kinetic_energy_and_motion": "B 77%, F 23%; stretches B–F antisymmetrically"}, {"frequency_cm-1": 1185, "symmetry": "B3u", "allowed_in": "infrared", "gruneisen_parameter": 0.09, "slope_cm-1_per_GPa": 2.7, "kinetic_energy_and_motion": "B 77%, F 23%; stretches B–F antisymmetrically"}, {"frequency_cm-1": 1210, "symmetry": "B1u", "allowed_in": "infrared", "gruneisen_parameter": 0.07, "slope_cm-1_per_GPa": 2.1, "kinetic_energy_and_motion": "B 77%, F 23%; stretches B–F antisymmetrically"}, {"frequency_cm-1": 1239, "symmetry": "B2g", "allowed_in": "Raman", "gruneisen_parameter": 0.02, "slope_cm-1_per_GPa": 0.6, "kinetic_energy_and_motion": "B 77%, F 23%; stretches B–F antisymmetrically"}], "bulk_modulus_GPa": 40, "percent_change_of_axes_for_1_percent_of_volume": {"a": 0.38, "b": 0.25, "c": 0.36}}, "ground_state": {"method": "r²SCAN+U", "program": "dft", "energy_above_hull_meV_per_atom": 0, "magnetic_order": "antiferromagnetic", "kind_of_order_is_decided_in_this_method": false}, "notes_on_the_results": {"notes": ["The lines at 55 and 56 cm⁻¹ move too unevenly on the two sides to have a single slope. Squeezing and stretching give Grüneisen parameters of 1.88 and −0.87 at 55 cm⁻¹; 2.66 and −0.10 at 56 cm⁻¹. Any other figure for such a line is the mean of the two sides', and counts as no value.", "The line at 11 cm⁻¹ would turn imaginary within the range of volume, so its slope holds only close to the relaxed crystal.", "The lowest frequency is too near zero to tell whether the crystal would distort, since for such a vibration a real one under 29 cm⁻¹ can't be told from an imaginary one.", "Its harmonic spectrum, by frozen waves, leaves it unsettled whether any mode is imaginary. The lowest came out at 13i cm⁻¹ at q = (0, 0, 1/3).", "The remaining notes are on the crystal's structure and ground state.", "The magnetic order is undecided, since the lowest states are too close to rank with confidence.", "The gap depends on the order: in r²SCAN+U and on the same k-points, another state, with a net moment of 2.5 μB per formula unit, has a gap that is 0.05 eV narrower."]}, "run_times": {"this_property": ["r²SCAN+U relaxation in a fixed cell, 6 runs (44 atoms, 90 k-points, spin-polarised): from 77 s (2 steps) to 3.1 min (5 steps) on 16 vCPUs (AMD EPYC), summing to 13 min.", "r²SCAN+U finite-difference Γ-point phonons with their ground state, 3 runs (44 atoms, 24 k-points, spin-polarised): 18 to 20 min each on 16 vCPUs (AMD EPYC), summing to 57 min.", "Together these used 19 vCPU-hours."]}}